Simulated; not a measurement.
{"formula": "LaRu3Si2", "space_group": "P6/mmm", "property": "orbital make-up of the electronic states", "method": {"name": "r²SCAN, with Löwdin's projections of the states", "program": "our DFT code", "known_error": "In our tests on 61 crystals, our DFT code and VASP agreed within 0.05 eV on a centre and 1 point on a share nine times in ten, but another choice of orbitals often changes a share by 10 to 60% of itself, and typically moves a centre by 0.1 eV, or by 0.3 for an early metal's d and 0.7 for a metal's p."}, "notes": ["Our DFT code projects the states on free atoms' orbitals, made orthogonal by Löwdin's method, and our own script averages over energy, so counts and shares are approximate.", "A shell's centre is the mean energy of the middle 80% of its filled states, over all its element's atoms, and its marks are the means around their 10% and 90% points. Its count includes its share of the bonds, so a formally empty shell has one too.", "Energies are from the Fermi level, and states are counted down to −12 eV, or −17 for La 5d and Si 3p. A shell may have gaps between its marks, so its centre is a mean and needn't be a level. Weight in a distant band can pull a mark far out, and the centre too.", "Densities of states are of both spins, and are converged to about 5%, except beside narrow peaks and in dips. Those at the Fermi level are averaged over about 0.1 eV, so beside a steep edge they take in its tail.", "The rest of the states lies in shells that aren't named, such as most elements' outer s, or in no orbital, as between the atoms. Most metals' empty p shells aren't projected on, so their neighbours' counts and shares take in part of that weight.", "The d shell of La is wide enough to take in part of the neighbours' states, so its weight in the filled states and at the Fermi level can be too high.", "The f shell of La is empty in the free atom, so its count is mixed in from other states, and its weight in the filled states and at the Fermi level depends much on the projection."], "structure": {"cell": {"a": 5.936, "c": 3.277}, "sites": [["La", "1a", 0, 0, 0], ["Ru", "3g", 0.5, 0, 0.5], ["Si", "2c", "1/3", "2/3", 0]], "relaxed_in": "r²SCAN", "starting_structure": "a calculated one from the Materials Project"}, "values": {"filled_shells": {"La 5d": {"electrons_per_atom": 2.0, "centre_eV": -2.29, "lower_mark_eV": -6.4, "upper_mark_eV": -0.6}, "La 4f": {"electrons_per_atom": 0.2, "centre_eV": -1.45, "lower_mark_eV": -3.9, "upper_mark_eV": -0.4}, "Ru 4d": {"electrons_per_atom": 7.5, "centre_eV": -2.46, "lower_mark_eV": -5.3, "upper_mark_eV": -0.7}, "Si 3p": {"electrons_per_atom": 2.6, "centre_eV": -4.05, "lower_mark_eV": -6.2, "upper_mark_eV": -1.5}}, "states_at_the_fermi_level_per_eV_per_atom": 0.26, "mean_states_per_eV_per_atom_in_ranges_from_the_fermi_level": {"−1.5 to 0 eV": 0.97, "−0.3 to 0 eV": 0.36, "0 to 0.3 eV": 0.32, "0 to 1.5 eV": 0.42}, "shares_at_the_fermi_level_percent": {"Ru 4d": 40, "La 5d": 27, "Si 3p": 14, "La 4f": 3, "the rest": 16}, "states_at_the_fermi_level_per_eV_per_atom_of_its_element": {"La 5d": 0.41, "La 4f": 0.039, "Ru 4d": 0.21, "Si 3p": 0.11}}, "ground_state": {"method": "r²SCAN", "program": "our DFT code", "energy_above_hull_meV_per_atom": 94, "magnetic_order": "none"}, "notes_on_the_results": {"notes": ["Within 1.5 eV of the Fermi level the density of states, per eV and atom and averaged over about 0.1 eV, is highest (1.64) at −0.90 eV. It stays above half of that from −1.93 to −0.58 eV. Within 1.5 eV of the Fermi level it is lowest (0.25) at −0.05 eV."]}, "run_times": {"this_property": ["Our DFT code, r²SCAN single point with density of states (6 atoms, 539 k-points, 3,380-point k-mesh for the density of states): 23 s on 4 vCPUs (AMD EPYC)."]}}